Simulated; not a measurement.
{"formula": "TlInTe2", "space_group": "I4/mcm", "property": "relaxed structure and ground state", "method": {"name": "PBE+D3", "program": "dft", "in_general": "The crystal is relaxed with density functional theory in a plane-wave PAW code, using PBE+D3, with spin. That is PBE, a GGA functional, with the D3(BJ) correction for dispersion forces. DFT starts from a learned potential's guess (PET-MAD or PET-OMat) where that lies near the starting structure, and from the starting structure too where the guess goes far. A few collinear magnetic orders are tried wherever a moment survives, and the relaxation keeps the starting symmetry unless such an order lowers it. All this is at 0 K, for perfectly ordered crystals, without zero-point energy, spin–orbit coupling or a Hubbard U.", "caveats": ["Spin–orbit coupling, which is left out, may narrow or close this gap. In our tests on 202 insulators with thallium, pooled over methods from PBE and r²SCAN to hybrids and G₀W₀, it took 0.15 eV off the gap in the median, and up to 1.0."]}, "caution": "Some of these results are doubtful; see the notes after them.", "values": {"volume_Å3_per_atom": 34.64, "density_g_per_cm3": 6.88, "formation_energy_eV_per_atom": -0.339, "band_gap_eV": 0.55, "least_direct_gap_eV": 0.78, "magnetic_order": "none"}, "structure": {"cell": {"a": 8.666, "c": 7.38}, "sites": [["Tl", "4a", 0, 0, 0.25], ["In", "4b", 0, 0.5, 0.25], ["Te", "8h", 0.1775, 0.6775, 0]], "relaxed_in": "PBE+D3", "starting_structure": "a measured one from the Crystallography Open Database", "before_relaxation": {"space_group": "I4/mcm", "cell": {"a": 8.478, "c": 7.185}, "sites": [["Tl", "4a", 0, 0, 0.25], ["In", "4b", 0, 0.5, 0.25], ["Te", "8h", 0.18, 0.68, 0]]}}, "measured": ["Measured at an unlisted temperature: a = 8.478 Å and c = 7.185 Å (Banys et al., Materials Letters 9, 269, 1990; COD 1537729). The relaxed volume is 7.3% larger. In the measured cell, the relaxed fractional coordinates put every atom within 0.03 Å of its measured place."], "notes_on_the_results": {"notes": ["Relaxed TlInTe₂: space group I4/mcm, 8 atoms in the primitive cell, 34.64 Å³ per atom, 6.88 g/cm³", "Neighbours: Tl has 8 Te at 3.69 Å and 2 Tl at 3.69 Å. In has 4 Te at 2.85 Å [InTe₄ tetrahedron, angles 99 to 115°]. Te has 2 In at 2.85 Å (81° apart) and 4 Tl at 3.69 Å. The shortest In–In distance is 3.69 Å.", "Formation energy: −0.339 eV per atom, from hcp Tl (space group P6_3/mmc), fcc In (space group Fm-3m, not its usual form) and trigonal Te (space group P3_121).", "D3's coefficients for Tl aren't steady in this crystal. As its lengths go from 85% to 102%, their change moves D3's energy by 27 meV per atom, by the program s-dftd3. In our tests of HSE06+D3, crystals in which it moved by over 8 meV per atom typically came out 2% larger in volume than in r²SCAN+rVV10, and others 3% smaller. So this cell and its energy may be false.", "Magnetism: no moments survive from a start with parallel spins.", "Band gap (PBE+D3): 0.55 eV, indirect, from the zone-boundary point k = (1, 0, 0) to a point near k = (0.5, 0.5, 0.26). The least direct gap is 0.78 eV, at a point near k = (1, 0, 0.07). Spin–orbit coupling, which is left out, may narrow or close this gap. In our tests on 202 insulators with thallium, pooled over methods from PBE and r²SCAN to hybrids and G₀W₀, it took 0.15 eV off the gap in the median, and up to 1.0. Here k is in the reciprocal axes of the conventional cell."], "on_the_method": {"caveats": ["D3's coefficients for Tl aren't steady in this crystal. As its lengths go from 85% to 102%, their change moves D3's energy by 27 meV per atom, by the program s-dftd3. In our tests of HSE06+D3, crystals in which it moved by over 8 meV per atom typically came out 2% larger in volume than in r²SCAN+rVV10, and others 3% smaller. So this cell and its energy may be false.", "D3's coefficients change steeply with this crystal's size, which may have given it a false cell, energy, modulus or magnetic order."]}}, "run_times": {"this_calculation": ["PBE+D3 single point (8 atoms, 32 k-points, spin-polarised): 11 s on 4 vCPUs (Intel Xeon).", "PBE+D3 relaxation, 2 runs (8 atoms): 26 s (4×4×4 k-mesh, 6 steps) and 45 s (144 k-points, 4 steps) on 4 vCPUs (Intel Xeon).", "PBE+D3 single point with band energies, 3 runs (8 atoms, 5×5×5 k-mesh): from 6 s (bands at 9 k-points) to 19 s (bands at 59 k-points) on 4 vCPUs, summing to 37 s.", "s-dftd3, D3 dispersion energies at several volumes (8 atoms): 1 s on 4 vCPUs (AMD EPYC).", "Together these used 8.0 vCPU-minutes."]}}